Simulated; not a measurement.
{"step": "SiBrI* → SiBr* + I*", "face": "C54-TiSi₂(131)", "about": "Part of a network of reactions for the thermal atomic layer deposition of TiSi2 on itself. The slab was cut from the crystal at rev-vdW-DF2's lattice (a = 4.805, b = 8.267, c = 8.541 Å), and is 7.5 Å thick, with its lowest 50% of atoms held and Si and Ti outermost. In rev-vdW-DF2 its surface energy is 10% above that of the lowest face that was tried, (111), at chemical potentials midway between those of the film's equilibria with its two neighbouring solids. In rev-vdW-DF2's tests of this slab with Cl, CO and an adatom, a finer k-mesh than the energies' moved an energy of adsorption by up to 0.01 eV (0.8%), a wider cell (where the site was the same) by 0.008 eV (0.5%), and more held layers by 0.01 eV (0.7%), where the percentages are of those energies' mean size. By rev-vdW-DF2's static energies this ending would take up more Si even at the film's Si-poor limit, so a lone fragment here binds to a face that would probably be partly covered. The film is taken to be this form of the crystal, though it may grow in another, or be amorphous.", "method": "Plane-wave PAW DFT in our DFT code. rev-vdW-DF2 made the structures and vibrations, from starts that learned potentials proposed, and r²SCAN+rVV10, optB88-vdW and RPBE are single points on those structures. optB88-vdW is close kin to rev-vdW-DF2, so their agreement shows little, and RPBE has no dispersion, so it binds large fragments too weakly. A star marks what is adsorbed. Each fragment is alone in its cell on a clean face, where a film that grows is crowded and rough. Energies are electronic, with no zero-point energy unless they say so. The slab is Ti24Si48, with its lowest 36 atoms held, in a cell of 1.11 nm² by 25 Å, with a dipole correction. Its k-mesh is 2×2 shifted for structures and 3×3 shifted for energies, which are extrapolated from a Gaussian smearing of 0.2 eV. Each energy had a search for lower electronic states. rev-vdW-DF2's also tested for a magnet, and the other methods have spin only where it found one. Wavenumbers are with the slab held still, so by the reduced mass the stretch of a bond to one of its atoms is too low, by up to about half where that atom is much the lighter. Reactants and products are each at their lowest found, and apart, from runs that aren't among those timed here. Atoms count as bonded within 1.22 times the sum of their covalent radii plus 0.1 Å, and hollows of different stacking aren't told apart.", "search": "The learned potential PET-MAD began 18 scans and 40 guesses with the bonds half made, and refined the lowest, which it also tried at 24 other places. Another learned potential climbed from 32 copies of the lowest tops. A second search began from a low pose of SiBrI* that DFT had relaxed, and DFT also tried pulling that apart. DFT tried 4 of the lowest paths, and a lower one may exist. Moves between sites and conformers are taken to be faster than the step. One calculator jumped between all these structures, which is the likely cause of any warning on its trajectory's energy.", "known_errors": ["Against 15 barriers of small molecules on Ru, Rh, Ir and NiAl, derived from measurements (three are those of functionals that match molecular beams, one of them RPBE), the mean absolute error was 0.41 eV (46% of the mean size) in rev-vdW-DF2, 0.50 (55%) in r²SCAN+rVV10, 0.35 (39%) in optB88-vdW and 0.16 (18%) in RPBE. On average rev-vdW-DF2 put the 7 from the gas 0.56 eV (77%) too low, the 5 splittings on the surface 0.29 eV (31%) too low and the 3 recombinations 0.28 eV (22%) too high. In rev-vdW-DF2, 29 differences between them of over 0.2 eV (0.87 on average) were 58% off, and 86% had the right sign. So rev-vdW-DF2 missed our pass mark (0.2 eV and 25%, with differences under 50% off and 85% right in sign). RPBE met it. Trends between faces are barely tested. No measured case had a halogen, a precursor or a large ligand, or was on Mo or a silicide.", "A random 162 steps were searched again on PET-MAD alone, about three times as hard and from another seed. In rev-vdW-DF2 its top was over 0.1 eV lower (about 14% of a typical barrier) in 24, and that much higher in 11. Only 10 of the lower ones were converged saddles that lead to the products, and those were at most 0.5 eV lower.", "As a test of the program alone, VASP made r²SCAN+rVV10 single points on the same structures for 1099 steps of smaller fragments without spin. Its barriers differed from our DFT code's by a mean 0.004 eV (0.6% of their mean size), and by at most 0.03."], "outcome": "The top is a saddle that was converged on DFT's forces, with a negative curvature along its mode. DFT relaxations from its two sides gave the structures before and after it. Those could stop at 0.05 eV/Å, so either may be a shelf and no true minimum. The Si–I distance is already 3.28 Å in the minimum before this saddle, as such a bond is stretched in the reactant too.", "top_above_the_reactants_eV": {"rev-vdW-DF2": 0.04, "r²SCAN+rVV10": 0.11, "optB88-vdW": 0.03, "RPBE": 0.04, "range": "0.08 eV, of values near zero (0.08 eV without RPBE)"}, "reaction_energy_eV": {"rev-vdW-DF2": 0.34, "r²SCAN+rVV10": 0.56, "optB88-vdW": 0.26, "RPBE": 0.36, "range": "0.30 eV, 79% of their mean size (0.30 eV without RPBE)", "signs": "agree"}, "rates": {"about": "By transition-state theory, at kT/h over the highest in free energy of the top and the two sides, with no tunnelling, diffusion or count of equivalent paths. Where two fragments meet, a constant is per site, and is to be multiplied by both coverages. The adsorbate's atoms vibrate harmonically on a rigid slab, with imaginary modes and those under 50 cm⁻¹ raised to that, which understates the entropy of what is loosely bound.", "°C": [200, 300, 400], "backward": "In every method its free energy only falls, so it's at the theory's ceiling of kT/h, about 1e13 per s."}, "in_rev-vdW-DF2": {"apart": {"SiBrI*": "Br to 1 Ti; Si to 3 Si and 2 Ti; I to 1 Ti", "I*": "I to 1 Ti", "SiBr*": "Si to 1 Si and 2 Ti; Br to 1 Ti"}, "along_the_path": {"before": {"eV_against_the_top_on_the_structures_mesh": -0.03, "parting_Si2–I3_Å": 3.28, "bonded": "Br to 1 Ti; Si to 3 Si and 2 Ti; I to 1 Ti"}, "top": {"eV_against_the_top_on_the_structures_mesh": 0.0, "parting_Si2–I3_Å": 3.72, "bonded": "Br to 1 Ti; Si to 3 Si and 2 Ti; I to 1 Ti"}, "after": {"eV_against_the_top_on_the_structures_mesh": -0.47, "parting_Si2–I3_Å": 3.52, "bonded": "Br to 2 Ti; Si to 3 Si and 2 Ti; I to 1 Ti"}}, "at_the_top": {"bonds_to_the_slab_Å": {"Br1–Ti(s)": [2.63], "Si2–Si(s)": [2.37, 2.4, 2.52], "Si2–Ti(s)": [2.73, 2.81], "I3–Ti(s)": [2.68]}, "own_bonds_Å": {"Br1–Si2": 2.46}, "bader_charge_e": -0.92, "bader_charges_e": {"Br1": -0.54, "Si2": 0.1, "I3": -0.48}, "work_function_eV": {"clean": 4.38, "with_it": 4.97}, "d_band_centre_of_the_bonded_atoms_when_clean_eV": 0.95, "largest_move_of_a_slab_atom_Å": 0.19, "wavenumbers_cm-1": "13 29 44 49 118 134 206 272 314", "structure_Å": "Br1 0.00 0.00 2.57; Si2 0.91 1.74 1.09; I3 3.96 3.21 2.64; Ti(s) -0.29 -0.56 0.01; Si(s) 1.92 0.53 -0.68; Si(s) -0.97 1.83 -0.59; Si(s) 0.71 3.83 -0.06; Ti(s) 3.31 2.61 0.11"}}, "notes": ["Past the top further bonds part, to give Br* + I* + Si*, so the path doesn't end at the equation's products, and any backward rate follows only from detailed balance. ", "In rev-vdW-DF2, r²SCAN+rVV10, optB88-vdW, RPBE the top lies below the reactants or the products, so the barrier is only the rise to the higher of those."], "doubts": ["Some of these results are doubtful; see the notes after them."], "notes_on_the_results": {"doubts": ["SiBrI* is 0.81 eV higher in rev-vdW-DF2 in the lowest pose found with no bond past the usual limit.", "On a rigid slab the saddle has no imaginary mode, so its lowest one is left out of the rates."]}, "run_times": ["a search for a fragment's poses with the learned potential PET-MAD (75 atoms): 650 s on 16 vCPUs (Intel Xeon).", "a search for a step's saddles with the learned potential PET-MAD, 2 runs (75 atoms): 901 to 967 s each on 16 vCPUs (AMD EPYC).", "rev-vdW-DF2 search for a saddle and its ends in our DFT code, with the learned potential PET-MAD choosing the steps, 5 runs (75 atoms): 586 to 2,057 s each on 16 vCPUs (AMD EPYC, Intel Xeon).", "rev-vdW-DF2 relaxation of a slab in our DFT code (72 atoms): 31 s on 16 vCPUs (AMD EPYC).", "rev-vdW-DF2 single point on a slab in our DFT code, with a search for lower electronic states, 3 runs (72 to 75 atoms): 14 to 344 s each on 16 vCPUs (AMD EPYC).", "r²SCAN+rVV10 single point on a slab in our DFT code, with a search for lower electronic states, 2 runs (72 to 75 atoms): 104 to 311 s each on 16 vCPUs (AMD EPYC, Intel Xeon).", "optB88-vdW single point on a slab in our DFT code, with a search for lower electronic states, 2 runs (72 to 75 atoms): 25 to 31 s each on 16 vCPUs (AMD EPYC).", "RPBE single point on a slab in our DFT code, with a search for lower electronic states, 2 runs (72 to 75 atoms): 40 to 45 s each on 16 vCPUs (Intel Xeon).", "searches for saddles and their ends with a learned potential, and not DFT (75 atoms): 19 s on one shared H100.", "rev-vdW-DF2 force constants of an adsorbate by finite differences in our DFT code (75 atoms): 636 s on 16 vCPUs (Intel Xeon)."]}